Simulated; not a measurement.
{"material": "amorphous Hf₄₂Si₃₁Zr₂₇ oxide", "family": "amorphous high-κ oxides", "design": {"base": "Hf", "second": "Zr", "second_percent": 27, "third": "Si", "third_percent": 31, "fourth": null, "fourth_percent": 0, "nitrogen": 0}, "nominal_atomic_percent": {"Hf": 14.0, "O": 66.67, "Si": 10.33, "Zr": 9.0}, "method": "One cell of this glass, which learned potentials quenched from the melt and DFT then relaxed. One cell's values scatter about the glass's. Springs kept the hot anions from pairing. So fast a quench leaves more disorder than a real glass has, and the composition may really crystallise or unmix. VASP then calculated the cells in r²SCAN+rVV10 at one k-point, without spin. A cell counts as relaxed if no force is over 0.15 eV/Å. A learned potential proposes how the ions follow a strain or a field, and directions in which it slides are pinned. That can leave one cell's modulus a fifth too high. The moduli are Voigt's averages, an upper bound. Neighbours are counted within 1.32 times the cation's usual distance to its three nearest anions, and their means are over the cations. The mean bond length averages each kind of bond's median. The formation energy is from the elements' crystals and molecules, whose runs had their own cutoff and k-meshes, with no correction. The electrons' responses are plain r²SCAN's. The spectrum is of independent electrons on a finer mesh, with the empty bands raised by HSE06's shift. Tauc's line is fitted where α is 30,000 to 200,000 per cm, and no gap is given where it ends well below the cells' lowest transitions. The index is at 633 nm, from ε∞ in a finite field, with that spectrum's dispersion.", "check_against_measurements": {"summary": "Against measurements on dense films and bulk glasses of oxides and oxynitrides, this method's mean error, and its root-mean-square error in a change, were: density 1% low and 5% (45 cases); Young's modulus 18% low and 21% (29 cases); index 1% high and 3% (34 cases); dielectric constant κ 3% low and 37% (76 cases); Tauc gap 13% low and 23% (31 cases, and 1 with no value). Over amorphous materials of all sorts, they were 1% high and 2% for 50 bond lengths, and 1% high and 13% for 53 coordination numbers. No formation energy or thermal conductivity was compared.", "properties": {"density": {"bar": "met", "least_change_taken_as_resolved": "12%"}, "Young's modulus": {"bar": "missed, with an error in a change of 21% (23% among films), against a bar of 11% and 64% for predicting no change", "least_change_taken_as_resolved": "26%"}, "refractive index": {"bar": "missed, with an error in a change of 4.1% among films, against a bar of 3.5% and 19% for predicting no change", "least_change_taken_as_resolved": "7%"}, "dielectric constant κ": {"bar": "missed, with an error in a change of 37% (45% among films), against a bar of 15% and 90% for predicting no change", "least_change_taken_as_resolved": "57%"}, "Tauc gap": {"bar": "missed, with an error in a change of 23%, against a bar of 9% and 39% for predicting no change", "least_change_taken_as_resolved": "26%"}, "mean bond length": {"bar": "missed, with an error in a change of 2.7% among films, against a bar of 2% and 22% for predicting no change", "least_change_taken_as_resolved": "4%"}, "mean coordination number": {"bar": "missed, with an error in a change of 13% (15% among films), against a bar of 10% and 69% for predicting no change", "least_change_taken_as_resolved": "17%"}}}, "atoms_in_the_cell": {"Hf": 14, "O": 68, "Si": 11, "Zr": 9}, "density_g_per_cm3": 6.124, "youngs_modulus_gpa": 132.504, "mean_coordination": 5.618, "mean_bond_length_angstrom": 2.009, "formation_energy_ev_per_atom": -3.441, "bulk_modulus_gpa": 113.615, "shear_modulus_gpa": 50.743, "failures": [], "structure_from_the_learned_potential": {"cubic_cell_side_angstrom": 10.894, "positions_angstrom": {"Hf": [[8.183, 6.799, 9.286], [7.477, 10.775, 6.982], [7.868, 4.354, 0.319], [5.063, 8.422, 7.318], [5.405, 7.453, 0.174], [2.871, 6.853, 8.971], [0.164, 7.367, 0.228], [3.256, 5.102, 6.112], [1.951, 1.227, 5.831], [3.705, 10.588, 1.266], [7.703, 7.055, 5.778], [9.524, 2.006, 5.728], [8.999, 4.177, 3.483], [2.74, 4.864, 0.98]], "O": [[9.542, 5.693, 10.481], [1.605, 6.504, 1.894], [1.238, 7.968, 9.354], [9.688, 8.113, 9.726], [3.649, 6.459, 10.885], [1.348, 5.705, 10.39], [9.545, 7.53, 1.574], [7.864, 1.895, 6.885], [3.833, 6.906, 6.857], [4.994, 10.345, 3.131], [1.265, 2.399, 9.133], [2.827, 4.968, 8.203], [1.907, 0.241, 2.255], [8.221, 8.683, 4.109], [6.384, 3.097, 0.134], [2.778, 3.045, 6.454], [9.257, 3.188, 10.205], [10.87, 4.795, 7.97], [0.494, 1.721, 4.486], [7.451, 0.174, 10.731], [5.262, 3.98, 7.37], [9.089, 10.048, 7.784], [5.229, 9.622, 0.144], [0.649, 9.21, 0.955], [4.85, 1.846, 9.264], [4.793, 7.612, 9.149], [3.51, 0.987, 4.671], [0.998, 7.631, 6.668], [7.583, 4.763, 8.807], [9.904, 3.927, 5.47], [6.288, 6.913, 4.425], [3.366, 8.538, 2.125], [10.823, 3.965, 2.943], [4.453, 1.477, 1.02], [1.315, 8.202, 3.937], [9.998, 0.878, 9.636], [9.067, 6.175, 4.445], [5.558, 2.703, 3.41], [2.89, 10.644, 10.323], [8.768, 0.124, 5.162], [8.602, 2.937, 1.715], [1.215, 3.459, 0.718], [10.331, 10.085, 3.167], [3.482, 6.839, 3.926], [1.699, 10.112, 5.785], [7.115, 8.437, 9.995], [6.922, 8.854, 6.418], [1.504, 5.357, 5.36], [3.748, 3.642, 10.512], [2.853, 3.401, 2.851], [6.854, 6.126, 10.809], [3.291, 9.192, 8.043], [6.211, 7.914, 2.014], [6.532, 6.62, 7.542], [4.607, 4.394, 4.767], [10.596, 0.964, 1.446], [0.976, 10.485, 8.581], [0.068, 1.464, 7.083], [8.023, 2.656, 4.365], [6.1, 10.252, 8.471], [2.931, 0.874, 7.766], [10.3, 8.982, 5.538], [7.827, 5.252, 2.223], [5.939, 0.759, 5.521], [4.572, 9.39, 5.379], [7.266, 4.771, 6.053], [4.555, 4.936, 2.024], [9.228, 7.032, 7.337]], "Si": [[4.425, 3.847, 3.21], [0.315, 1.131, 8.664], [6.591, 4.913, 7.546], [9.396, 9.738, 4.413], [0.435, 10.449, 1.927], [4.933, 2.487, 10.745], [2.656, 10.469, 8.748], [6.513, 9.965, 10.046], [1.035, 8.716, 5.437], [4.759, 10.89, 4.661], [2.359, 7.476, 2.933]], "Zr": [[8.93, 1.455, 0.321], [3.347, 2.895, 8.439], [10.678, 5.612, 6.233], [1.064, 2.46, 2.518], [8.041, 7.205, 2.657], [10.567, 8.72, 8.049], [4.973, 8.187, 3.644], [6.267, 2.894, 5.307], [0.123, 4.161, 9.838]]}}, "structure_relaxed_by_dft": {"cubic_cell_side_angstrom": 10.855, "positions_angstrom": {"Hf": [[8.142, 6.792, 9.249], [7.431, 10.755, 6.962], [7.855, 4.352, 0.318], [5.056, 8.388, 7.293], [5.363, 7.414, 0.177], [2.851, 6.843, 8.912], [0.161, 7.324, 0.224], [3.239, 5.095, 6.059], [1.932, 1.24, 5.811], [3.684, 10.544, 1.275], [7.679, 7.026, 5.758], [9.497, 2.001, 5.694], [9.004, 4.178, 3.464], [2.73, 4.84, 0.964]], "O": [[9.52, 5.67, 10.442], [1.577, 6.456, 1.894], [1.218, 7.952, 9.341], [9.633, 8.101, 9.703], [3.605, 6.45, 10.846], [1.351, 5.675, 10.33], [9.493, 7.528, 1.549], [7.823, 1.908, 6.857], [3.821, 6.888, 6.806], [4.977, 10.303, 3.109], [1.268, 2.384, 9.1], [2.842, 4.95, 8.154], [1.904, 0.235, 2.268], [8.182, 8.645, 4.102], [6.388, 3.068, 0.153], [2.762, 3.043, 6.412], [9.211, 3.158, 10.144], [10.85, 4.786, 7.924], [0.463, 1.71, 4.469], [7.374, 0.194, 10.672], [5.251, 3.94, 7.339], [9.041, 10.035, 7.766], [5.176, 9.571, 0.142], [0.666, 9.16, 0.965], [4.86, 1.813, 9.237], [4.779, 7.551, 9.11], [3.48, 0.999, 4.632], [1.016, 7.596, 6.679], [7.558, 4.744, 8.794], [9.876, 3.92, 5.451], [6.258, 6.877, 4.412], [3.338, 8.496, 2.129], [10.844, 4.004, 2.95], [4.438, 1.472, 1.04], [1.302, 8.16, 3.941], [9.968, 0.845, 9.63], [9.053, 6.168, 4.429], [5.573, 2.69, 3.368], [2.871, 10.639, 10.292], [8.722, 0.119, 5.152], [8.646, 2.957, 1.711], [1.201, 3.436, 0.705], [10.312, 10.027, 3.184], [3.462, 6.777, 3.917], [1.697, 10.083, 5.779], [7.074, 8.417, 9.945], [6.9, 8.829, 6.393], [1.489, 5.347, 5.308], [3.753, 3.625, 10.467], [2.861, 3.381, 2.817], [6.84, 6.119, 10.786], [3.271, 9.127, 8.042], [6.171, 7.901, 2.01], [6.506, 6.595, 7.524], [4.598, 4.357, 4.742], [10.546, 0.946, 1.457], [0.98, 10.446, 8.547], [0.054, 1.457, 7.067], [8.017, 2.651, 4.334], [6.028, 10.205, 8.425], [2.937, 0.868, 7.719], [10.262, 8.936, 5.554], [7.798, 5.237, 2.227], [5.906, 0.76, 5.5], [4.538, 9.366, 5.366], [7.256, 4.766, 6.033], [4.552, 4.941, 2.002], [9.185, 7.01, 7.319]], "Si": [[4.433, 3.829, 3.176], [0.311, 1.122, 8.645], [6.573, 4.887, 7.527], [9.361, 9.692, 4.419], [0.436, 10.399, 1.934], [4.934, 2.463, 10.718], [2.657, 10.434, 8.718], [6.448, 9.932, 10.0], [1.046, 8.679, 5.443], [4.728, 0.004, 4.633], [2.333, 7.428, 2.931]], "Zr": [[8.878, 1.441, 0.324], [3.377, 2.888, 8.389], [10.632, 5.617, 6.191], [1.055, 2.456, 2.496], [7.996, 7.189, 2.634], [10.522, 8.709, 8.037], [4.944, 8.147, 3.644], [6.263, 2.877, 5.279], [0.12, 4.135, 9.784]]}}, "run_times": ["melt and quench on the learned potential PET-MAD-S 1.6 (with VASP's single points, to correct its pressure), 6 runs (99 to 102 atoms): 5,897 to 6,237 s each on 4 vCPUs (AMD EPYC).", "r²SCAN+rVV10 relaxation in VASP, 6 runs (99 to 102 atoms): 212 to 452 s each on 16 vCPUs (AMD EPYC, Intel Xeon).", "r²SCAN response to a field in VASP, 4 runs (99 to 102 atoms): 641 to 1,849 s each on 16 vCPUs (AMD EPYC, Intel Xeon).", "r²SCAN+rVV10 force constants in VASP, 4 runs (99 to 102 atoms): 516 to 1,447 s each on 16 vCPUs (AMD EPYC, Intel Xeon).", "r²SCAN+rVV10 elastic constants in VASP, with no result: 1,196 s on 16 vCPUs (AMD EPYC).", "HSE06 levels in VASP, 4 runs (99 to 102 atoms): 124 to 268 s each on 16 vCPUs (AMD EPYC, Intel Xeon).", "r²SCAN optical spectrum in VASP, 4 runs (99 to 102 atoms): 461 to 676 s each on 16 vCPUs (AMD EPYC, Intel Xeon).", "r²SCAN+rVV10 elastic constants in VASP, 5 runs (99 to 102 atoms): 874 to 1,342 s each on 16 vCPUs (AMD EPYC, Intel Xeon)."]}